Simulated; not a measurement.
{"formula": "Co3Be2Si", "space_group": "P-3m1", "property": "relaxed structure and formation energy", "method": {"name": "r²SCAN", "program": "dft", "known_error": "On alloys and other crystals with few anions or none in our tests, it missed measured formation enthalpies by 0.05 eV per atom and volumes by 1.5% on average. Its competing phases and elements may have used any of our builds. Put on one zero, their energies agreed within 0.13 meV per atom in nine of ten, but about one magnetic run in fifty ended in another state."}, "notes": ["A learned potential took the relaxation's first steps, and DFT finished it. No distortion of lower symmetry was looked for, except any that an order of spins or orbitals brings, so the crystal may be unstable against one.", "The hull is built from a list of measured and predicted phases of these elements, in the same method. Most of those were relaxed by a learned potential and then loosely by DFT, which in a few left the potential's cell as it was.", "In our tests the cohesive energies of 22 transition metals missed by 0.4 eV per atom on average, and a compound carries its elements' errors in proportion.", "The states at the Fermi level are averaged over about 0.1 eV.", "A label such as Co1 counts that element's sites, in the structure's order.", "The formation energy is relative to ferromagnetic fcc Co (lower in r²SCAN than its usual form), hcp Be and diamond Si.", "r²SCAN puts the magnetic metals Cr, Fe and Co too low in energy beside many of their compounds, so one that has been made can seem unstable, most of all where that element is among its competing phases. In our tests, the formation energies of CoSb, Co₂P, Zr₂Co, HfCo₂, FeGe, FeSi and Cr₃Si lay about 0.1 to 0.2 eV per atom above measured ones, but those of Pt's alloys with Cr or Fe (CrPt₃, FePt, FePt₃ and Fe₃Pt) lay about as far below."], "structure": {"cell": {"a": 3.714, "c": 4.557}, "sites": [["Co", "1a", 0, 0, 0], ["Co", "2d", "1/3", "2/3", 0.3316], ["Be", "2d", "1/3", "2/3", 0.8433], ["Si", "1b", 0, 0, 0.5]], "relaxed_in": "r²SCAN", "before_relaxation": {"source": "a guess, made by putting other elements into another crystal's structure, and relaxing or resizing it with learned potentials", "space_group": "P-3m1", "cell": {"a": 3.713, "c": 4.556}, "sites": [["Co", "1a", 0, 0, 0], ["Co", "2d", "1/3", "2/3", 0.3317], ["Be", "2d", "1/3", "2/3", 0.8449], ["Si", "1b", 0, 0, 0.5]]}}, "values": {"formation_energy_eV_per_atom": -0.43, "energy_above_hull_meV_per_atom": 0, "cohesive_energy_eV_per_atom": 4.84, "band_gap_eV": 0.0, "states_at_fermi_level_per_eV_per_atom": 0.24, "unenhanced_sommerfeld_coefficient_mJ_per_K2_per_mol_of_atoms": 0.56, "density_g_per_cm3": 6.8, "volume_Å3_per_atom": 9.07, "magnetic_order": "none", "dimensions_of_bonding": 3, "is_polar": false, "nearest_neighbours_Å": {"Co–Be": 2.23, "Co–Si": 2.28}, "neighbours": {"Co1": "6 Be at 2.26 Å, 2 Si at 2.28 Å and 6 Co at 2.62 Å", "Co2": "5 Be (1 at 2.23, 3 at 2.29 and 1 at 2.33 Å), 3 Si at 2.28 Å and 6 Co (3 at 2.62 and 3 at 2.64 Å)", "Be": "8 Co at 2.23 to 2.33 Å, 3 Be at 2.58 Å and 3 Si at 2.65 Å", "Si": "8 Co at 2.28 Å and 6 Be at 2.65 Å"}, "shortest_distances_of_other_pairs_Å": {"Si–Si": 3.71}, "lowest_mixture_of_other_formulas": [{"formula": "Co4Be3Si", "space_group": "P4/mmm", "share_of_atoms": 0.667, "formation_energy_eV_per_atom": -0.375, "structure_is_from": "Alexandria"}, {"formula": "Co2BeSi", "space_group": "Fm-3m", "share_of_atoms": 0.333, "formation_energy_eV_per_atom": -0.494, "structure_is_from": "the Materials Project"}], "energy_above_that_mixture_meV_per_atom": -16}, "notes_on_the_results": {"notes": ["Another structure of this formula, one from Alexandria in space group Cmmm, lies 24 meV per atom above the crystal.", "The relaxed crystal is itself among the listed phases, one built by analogy with a form of Ni₃Be₂Si.", "No lower state came from starting with parallel or opposed spins."]}, "run_times": {"relaxation_and_ground_state": ["The learned potential PET-OMat, first guess at the structure, which DFT may not use (6 atoms): 13 s on 4 vCPUs (Intel Xeon).", "r²SCAN single point, 9 runs: from 7 s (6 atoms, 800 k-points, light settings) to 16 s (6 atoms, 800 k-points, spin-polarised, light settings) on 4 vCPUs (Intel Xeon), summing to 1.7 min.", "r²SCAN single point (12 atoms, 400 k-points, spin-polarised, light settings): 10 s on 16 vCPUs (Intel Xeon).", "r²SCAN relaxation (6 atoms, 800 k-points, 7 steps): 22 s on 4 vCPUs (Intel Xeon).", "r²SCAN single point with band energies (6 atoms, 972 k-points, bands at 394 k-points): 14 s on 4 vCPUs (Intel Xeon).", "Together these used 13 vCPU-minutes."]}}